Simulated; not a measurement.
{"step": "CH2C(O)O* → CHC(O)O* + H*", "face": "Ru(10-11)", "about": "Part of a network of reactions for the thermal atomic layer deposition of Ru on itself. The slab was cut from the crystal at rev-vdW-DF2's lattice (a = 2.711, c = 4.276 Å), and is 6.5 Å thick, with its lowest 50% of atoms held. In rev-vdW-DF2 its surface energy is 10% above that of the lowest face that was tried, (0001). In rev-vdW-DF2's tests of this slab with Cl, CO and an adatom, a finer k-mesh than the energies' moved an energy of adsorption by up to 0.02 eV (1.0%), a wider cell (where the site was the same) by 0.008 eV (0.4%), and more held layers by 0.09 eV (4.8%), where the percentages are of those energies' mean size.", "method": "Plane-wave PAW DFT in our DFT code. rev-vdW-DF2 made the structures and vibrations, from starts that learned potentials proposed, and r²SCAN+rVV10, optB88-vdW and RPBE are single points on those structures. optB88-vdW is close kin to rev-vdW-DF2, so their agreement shows little, and RPBE has no dispersion, so it binds large fragments too weakly. A star marks what is adsorbed. Each fragment is alone in its cell on a clean face, where a film that grows is crowded and rough. Energies are electronic, with no zero-point energy unless they say so. The slab is Ru56, with its lowest 28 atoms held, in a cell of 0.93 nm² by 22.5 Å, with a dipole correction. Its k-mesh is 2×2 shifted for structures and 3×3 for energies, which are extrapolated from a Gaussian smearing of 0.2 eV. Each energy had a search for lower electronic states. rev-vdW-DF2's also tested for a magnet, and the other methods have spin only where it found one. Wavenumbers are with the slab held still, so by the reduced mass the stretch of a bond to one of its atoms is too low, by up to about half where that atom is much the lighter. Reactants and products are each at their lowest found, and apart, from runs that aren't among those timed here. Atoms count as bonded within 1.22 times the sum of their covalent radii plus 0.1 Å, and hollows of different stacking aren't told apart.", "search": "The learned potential PET-MAD began 18 scans and 40 guesses with the bonds half made, and refined the lowest, which it also tried at 24 other places. Another learned potential climbed from 32 copies of the lowest tops. DFT tried 3 of the lowest paths, and a lower one may exist. Moves between sites and conformers are taken to be faster than the step. One calculator jumped between all these structures, which is the likely cause of any warning on its trajectory's energy.", "known_errors": ["Against 15 barriers of small molecules on Ru, Rh, Ir and NiAl, derived from measurements (three are those of functionals that match molecular beams, one of them RPBE), the mean absolute error was 0.41 eV (46% of the mean size) in rev-vdW-DF2, 0.50 (55%) in r²SCAN+rVV10, 0.35 (39%) in optB88-vdW and 0.16 (18%) in RPBE. On average rev-vdW-DF2 put the 7 from the gas 0.56 eV (77%) too low, the 5 splittings on the surface 0.29 eV (31%) too low and the 3 recombinations 0.28 eV (22%) too high. In rev-vdW-DF2, 29 differences between them of over 0.2 eV (0.87 on average) were 58% off, and 86% had the right sign. So rev-vdW-DF2 missed our pass mark (0.2 eV and 25%, with differences under 50% off and 85% right in sign). RPBE met it. Trends between faces are barely tested. No measured case had a halogen, a precursor or a large ligand, or was on Mo or a silicide.", "A random 162 steps were searched again on PET-MAD alone, about three times as hard and from another seed. In rev-vdW-DF2 its top was over 0.1 eV lower (about 14% of a typical barrier) in 24, and that much higher in 11. Only 10 of the lower ones were converged saddles that lead to the products, and those were at most 0.5 eV lower.", "As a test of the program alone, VASP made r²SCAN+rVV10 single points on the same structures for 1099 steps of smaller fragments without spin. Its barriers differed from our DFT code's by a mean 0.004 eV (0.6% of their mean size), and by at most 0.03."], "outcome": "The top is a saddle that was converged on DFT's forces, with a negative curvature along its mode. DFT relaxations from its two sides gave the structures before and after it. Those could stop at 0.05 eV/Å, so either may be a shelf and no true minimum.", "top_above_the_reactants_eV": {"rev-vdW-DF2": 0.72, "r²SCAN+rVV10": 0.81, "optB88-vdW": 0.75, "RPBE": 0.54, "range": "0.27 eV, 38% of their mean size (0.09 eV without RPBE)"}, "reaction_energy_eV": {"rev-vdW-DF2": 0.08, "r²SCAN+rVV10": 0.12, "optB88-vdW": 0.1, "RPBE": -0.09, "range": "0.21 eV, of values near zero (0.04 eV without RPBE)", "signs": "differ, but only by RPBE's"}, "rates": {"about": "By transition-state theory, at kT/h over the highest in free energy of the top and the two sides, with no tunnelling, diffusion or count of equivalent paths. Where two fragments meet, a constant is per site, and is to be multiplied by both coverages. The adsorbate's atoms vibrate harmonically on a rigid slab, with imaginary modes and those under 50 cm⁻¹ raised to that, which understates the entropy of what is loosely bound.", "°C": [200, 300, 400], "forward": {"rev-vdW-DF2_zero_point_change_to_the_top_eV": -0.14, "rev-vdW-DF2_prefactor_over_the_top_at_300_°C_per_s": "2.5e+13", "log10_rate_constant_per_s": {"rev-vdW-DF2": [7.1, 8.3, 9.1], "r²SCAN+rVV10": [6.1, 7.5, 8.4], "optB88-vdW": [6.8, 8.0, 8.9], "RPBE": [9.0, 9.9, 10.5], "range": [2.9, 2.4, 2.1], "range_without_RPBE": [1.0, 0.8, 0.7]}}, "backward": {"rev-vdW-DF2_zero_point_change_to_the_top_eV": -0.01, "rev-vdW-DF2_prefactor_over_the_top_at_300_°C_per_s": "1.2e+13", "log10_rate_constant_per_s": {"rev-vdW-DF2": [6.2, 7.5, 8.4], "r²SCAN+rVV10": [5.8, 7.1, 8.0], "optB88-vdW": [6.2, 7.5, 8.3], "RPBE": [6.4, 7.6, 8.5], "range": [0.6, 0.5, 0.5], "range_without_RPBE": [0.4, 0.4, 0.4]}}}, "in_rev-vdW-DF2": {"apart": {"CH2C(O)O*": "C to 1 Ru (×2); O to 2 Ru; O to 1 Ru", "CHC(O)O*": "C to 2 Ru; O to 2 Ru", "H*": "H to 3 Ru"}, "along_the_path": {"before": {"eV_against_the_top_on_the_structures_mesh": -0.22, "parting_C1–H3_Å": 1.18, "bonded": "C to 2 Ru; H to 1 Ru; O to 2 Ru"}, "top": {"eV_against_the_top_on_the_structures_mesh": 0.0, "parting_C1–H3_Å": 1.59, "bonded": "C to 2 Ru; H to 1 Ru; O to 2 Ru"}, "after": {"eV_against_the_top_on_the_structures_mesh": -0.57, "parting_C1–H3_Å": 2.69, "bonded": "C to 2 Ru; H to 3 Ru; O to 2 Ru"}}, "at_the_top": {"bonds_to_the_slab_Å": {"C1–Ru(s)": [2.09, 2.15], "H3–Ru(s)": [1.67], "O6–Ru(s)": [2.08, 2.1]}, "own_bonds_Å": {"C1–H2": 1.1, "C1–C4": 1.49, "C4–O5": 1.21, "C4–O6": 1.4}, "bader_charge_e": -0.91, "bader_charges_e": {"C1": -0.31, "H2": 0.07, "H3": -0.03, "C4": 1.44, "O5": -1.08, "O6": -0.99}, "work_function_eV": {"clean": 5.2, "with_it": 5.8}, "d_band_centre_of_the_bonded_atoms_when_clean_eV": -1.38, "largest_move_of_a_slab_atom_Å": 0.11, "wavenumbers_cm-1": "837i 51 133 258 290 322 334 414 597 657 720 791 934 1020 1150 1705 1802 2992", "structure_Å": "C1 0.00 0.00 1.57; H2 -0.05 -0.82 2.30; H3 1.57 -0.17 1.42; C4 -0.07 1.30 2.29; O5 -0.19 1.43 3.49; O6 0.01 2.45 1.49; Ru(s) 1.20 -0.18 -0.21; Ru(s) -1.48 -0.21 0.10; Ru(s) 1.19 2.55 -0.24; Ru(s) -1.52 2.57 0.08"}}, "run_times": ["a search for a fragment's poses with the learned potential PET-MAD (62 atoms): 240 s on 16 vCPUs (AMD EPYC).", "a search for a step's saddles with the learned potential PET-MAD (62 atoms): 550 s on 16 vCPUs (Intel Xeon).", "rev-vdW-DF2 search for a saddle and its ends in our DFT code, with the learned potential PET-MAD choosing the steps (62 atoms): 503 s on 16 vCPUs (AMD EPYC).", "rev-vdW-DF2 relaxation of a slab in our DFT code (56 atoms): 27 s on 16 vCPUs (AMD EPYC).", "rev-vdW-DF2 single point on a slab in our DFT code, with a search for lower electronic states, 3 runs (56 to 62 atoms): 19 to 250 s each on 16 vCPUs (AMD EPYC).", "r²SCAN+rVV10 single point on a slab in our DFT code, with a search for lower electronic states, 2 runs (56 to 62 atoms): 134 to 381 s each on 16 vCPUs (AMD EPYC, Intel Xeon).", "optB88-vdW single point on a slab in our DFT code, with a search for lower electronic states, 2 runs (56 to 62 atoms): 45 to 63 s each on 16 vCPUs (AMD EPYC, Intel Xeon).", "RPBE single point on a slab in our DFT code, with a search for lower electronic states, 2 runs (56 to 62 atoms): 65 to 163 s each on 16 vCPUs (Intel Xeon).", "searches for saddles and their ends with a learned potential, and not DFT (62 atoms): 12 s on one shared H100.", "rev-vdW-DF2 force constants of an adsorbate by finite differences in our DFT code (62 atoms): 1,049 s on 16 vCPUs (Intel Xeon)."]}